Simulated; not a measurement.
{"formula": "C13H16AgClN2", "space_group": "P-1", "property": "Bader charges", "method": {"name": "r²SCAN+rVV10, with Bader's analysis of the density", "program": "our DFT code", "known_error": "In our tests on over 100 crystals, our DFT code's and VASP's mean charges of an element differed by 0.01 e in the median, and by about 0.3 e at most, in perchlorates, where our DFT code's match a calculation with all the electrons."}, "notes": ["Sites are numbered by element in the order of the structure's list, and are given only where an element's atoms differ by 0.05 e or more.", "A Bader charge is not an oxidation state: in a salt it's usually smaller, and in an alloy it also counts how the atoms share the space.", "Our own script averages the atoms' charges, and gives any maximum of the density on a bond between two like atoms of a non-metal or metalloid to those atoms.", "The remaining notes are on the crystal's structure and ground state.", "r²SCAN+rVV10 puts Cu's and Ag's filled d levels too high, so such a compound's gap is typically 0.6 to 1.1 eV too narrow, and can close."], "structure": {"cell": {"a": 7.978, "b": 9.169, "c": 10.015, "alpha": 83.38, "beta": 72.51, "gamma": 67.33}, "sites": [["Ag", "2i", 0.2437, 0.0909, 0.1026], ["C", "2i", 0.0033, 0.2854, 0.1861], ["C", "2i", 0.0099, 0.1301, 0.6479], ["C", "2i", 0.0229, 0.2691, 0.4298], ["C", "2i", 0.0746, 0.8, 0.4585], ["C", "2i", 0.1188, 0.6296, 0.0226], ["C", "2i", 0.2302, 0.5298, 0.6618], ["C", "2i", 0.1885, 0.1236, 0.643], ["C", "2i", 0.1992, 0.2723, 0.4242], ["C", "2i", 0.2701, 0.5022, 0.7868], ["C", "2i", 0.2653, 0.8003, 0.45], ["C", "2i", 0.2808, 0.0408, 0.7549], ["C", "2i", 0.2806, 0.195, 0.5303], ["C", "2i", 0.2941, 0.362, 0.313], ["N", "2i", 0.0626, 0.6592, 0.6802], ["N", "2i", 0.1257, 0.616, 0.8775], ["H", "2i", -0.0283, 0.6846, 0.0831], ["H", "2i", 0.0653, 0.9237, 0.2649], ["H", "2i", 0.1804, 0.5114, 0.0629], ["H", "2i", 0.1828, 0.0069, 0.8428], ["H", "2i", 0.2884, 0.8997, 0.3868], ["H", "2i", 0.1972, 0.4841, 0.3068], ["H", "2i", 0.3022, 0.4693, 0.5631], ["H", "2i", 0.1987, 0.7004, 1.0301], ["H", "2i", 0.2795, 0.8085, 0.5536], ["H", "2i", 0.4024, 0.933, 0.715], ["H", "2i", 0.3778, 0.6921, 0.4], ["H", "2i", 0.3423, 0.3095, 0.209], ["H", "2i", 0.3833, 0.411, 0.8206], ["H", "2i", 0.3359, 0.1141, 0.7947], ["H", "2i", 0.4189, 0.1929, 0.5265], ["H", "2i", 0.4182, 0.3649, 0.336], ["Cl", "2i", 0.4489, 0.8195, 0.0475]], "relaxed_in": "r²SCAN+rVV10", "starting_structure": "a measured one from the Crystallography Open Database"}, "values": {"mean_charges_e": {"Ag": 0.45, "C": 0.16, "N": -1.35, "H": 0.05, "Cl": -0.67}, "charges_of_unlike_sites_e": {"C1": 0.87, "C2": -0.04, "C3": 0.31, "C4": 0.0, "C5": 0.31, "C6": 0.37, "C7": -0.01, "C8": 0.0, "C9": 0.37, "C10": -0.01, "C11": -0.03, "C12": -0.05, "C13": -0.04, "H1": 0.06, "H2": 0.06, "H3": 0.06, "H4": 0.02, "H5": 0.04, "H6": 0.03, "H7": 0.11, "H8": 0.09, "H9": 0.02, "H10": 0.03, "H11": 0.02, "H12": 0.07, "H13": 0.16, "H14": 0.04, "H15": 0.03, "H16": 0.01}, "mean_basin_volumes_Å3": {"Ag": 24.7, "C": 10.2, "N": 11.0, "H": 6.5, "Cl": 31.8}}, "ground_state": {"method": "r²SCAN+rVV10", "program": "our DFT code", "energy_above_hull_meV_per_atom": 175, "magnetic_order": "none"}, "notes_on_the_results": {"notes": ["The basins leave out 2% of the cell, where the density is under 0.001 electrons per bohr³."]}, "run_times": {"this_property": ["Our DFT code, r²SCAN+rVV10 single point with Bader charges (66 atoms, 75 k-points): 46 s on 16 vCPUs (AMD EPYC)."]}}